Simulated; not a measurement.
{"formula": "Sr2ScSbO6", "space_group": "C2/m", "property": "refractive index and optical absorption", "method": {"name": "r²SCAN by independent particles, moved to HSE06's gap, without excitons, local fields, phonons or spin–orbit coupling", "program": "dft", "known_error": "In our tests on 54 crystals with direct gaps over 1.2 eV, it missed the refractive index measured below the gap by 3% on average, while Abbe numbers were about a quarter too high, and absorption near the edge was often only half the measured."}, "notes": ["If p, d or f levels of Sb form a band edge, spin–orbit coupling mixes them, which can brighten a weak or forbidden transition, though not one that parity forbids, and can shrink the spread between polarisations.", "Coordinates of k are in the reciprocal axes of the conventional cell.", "The remaining notes are on the crystal's structure and ground state.", "The gap in r²SCAN is typically 20 to 30% too narrow, by our tests."], "structure": {"cell": {"a": 9.837, "b": 5.686, "c": 5.719, "beta": 125.42}, "sites": [["Sr", "4i", 0.2495, 0, 0.7449], ["Sc", "2a", 0, 0, 0], ["Sb", "2d", 0, 0.5, 0.5], ["O", "4i", 0.2569, 0, 0.1962], ["O", "8j", 0.0323, 0.2556, 0.2897]], "relaxed_in": "r²SCAN", "starting_structure": "a calculated one from the Open Quantum Materials Database"}, "values": {"refractive_index_at_long_wavelengths": 1.9, "electronic_permittivity": 3.6, "refractive_index_at_589_nm": 1.93, "refractive_index_at_589_nm_by_polarisation": {"along b": 1.92, "perpendicular to the bc plane": 1.92, "along c": 1.94}, "birefringence_at_long_wavelengths": 0.013, "birefringence_at_589_nm": 0.014, "abbe_number": 47, "onset_of_direct_absorption_at_1_per_μm_eV": 6.44, "onset_above_band_gap_eV": 0.83, "onset_of_direct_absorption_at_10_per_μm_eV": 6.68, "direct_absorption_at_589_nm_per_μm": 0, "efficiency_of_an_ideal_solar_cell_0.5_μm_thick_by_direct_absorption_percent": 0.0}, "ground_state": {"method": "r²SCAN", "program": "dft", "energy_above_hull_meV_per_atom": 0, "magnetic_order": "none"}, "notes_on_the_results": {"notes": ["Every transition is moved up by 1.16 eV, which makes the least direct gap 5.61 eV, as in HSE06. That is also its band gap.", "The transition across r²SCAN's least direct gap, at the zone-boundary point k = (1, 0, 0), is forbidden or nearly so: its Kane energy 2|p|²/m is under 0.01 eV. The first transition at that point whose mean Kane energy is 1 eV or more lies 0.95 eV higher.", "Direct absorption that is under 1 per μm, but can still matter in a thick piece, begins at the least direct gap of 5.61 eV.", "Some polarisation reaches 1 per μm at 6.37 eV, and at 6.58 eV all of them do, a spread of 0.21 eV. The first polarisation lies at 19° from a and the last at 14° from c, 87° apart.", "Up to 13 eV, the mean ε₂, smoothed, has peaks of 5.9 at 7.3 eV and 6.5 at 10.3 eV.", "The onsets share the error of HSE06's gap. In our tests on crystals other than halides to which it gave 4 to 6 eV, HSE06 missed 14 measured band gaps by 0.4 eV on average, nearly always too narrow, and 28 edges of absorption by as much, either way."]}, "run_times": {"this_property": ["HSE06 single point with band energies (10 atoms, 48 k-points, bands at 3 k-points): 14 s on 16 vCPUs (AMD EPYC).", "r²SCAN single point with independent-particle optics, 2 runs (10 atoms, 5×5×5 k-mesh): 11 s (1 k-point for the optics, 33 empty bands) and 9.6 min (45 empty bands) on 4 vCPUs (AMD EPYC).", "Together these used 43 vCPU-minutes."]}}